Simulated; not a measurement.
{"material": "amorphous Hf₀.₆La₀.₄O₁.₃₁N₀.₃₃ on GaN", "family": "amorphous insulators on GaN and silicon carbide", "design": {"channel": "GaN", "host": "Hf", "guest": "La", "share": 0.4, "nitrogen": 0.2}, "what": "one periodic stack of amorphous Hf₀.₆La₀.₄O₁.₃₁N₀.₃₃ and GaN(0001), with two interfaces", "formula": "Ga120Hf24La16H18N134O60", "method": "Quenched from the melt with the learned potential PET-MAD, and partly relaxed in r²SCAN with the channel's inner planes held. The barriers use this stack's line-up, HSE06 edges for the channel, and dielectric-dependent PBE0 edges for the vibrating glass. The channel is two mirrored halves, whose backs are capped with hydrogen and face each other across a gap.", "check_against_measurements": {"summary": "Barriers for holes were compared with 18 photoemission values from three groups, mostly of simple oxides on GaN. A change of insulator within one group's values was 0.63 eV off, against 1.03 eV for predicting no change, but among the metal oxides alone it was hardly better than predicting no change. Barriers for electrons failed the same check (1.6 eV off, no better than no change), and oxynitrides, the interface's own dipole and the other properties are unchecked.", "properties": {"barrier for holes": {"bar": "missed, with an error in a change of 0.63 eV, where 0.5 was allowed and predicting no change gives 1.03", "least_change_taken_as_resolved": "0.65 eV"}}, "failed": {"barrier for electrons": "an error in a change of 1.63 eV, against a bar of 0.50 and 1.60 for predicting no change"}}, "known_limit": "Against 12 measured cases on GaN and SiC, ten of this method's conduction edges were within about 0.8 eV, as often high as low. MgO's was about 3 eV too low, and that of an oxide of Al and Ti 1.5 eV too high. So a change in the barrier for electrons between insulators was no better than predicting none.", "caveats": ["By our own rule, a cell is partly crystallised if its cations' strongest Bragg peak is over half a perfect crystal's. Glassy ones have 0.15 to 0.4 of it, and some lie between.", "The hybrid's gaps of these glasses can miss those of real films by about 2 eV either way. Silica's is 9.9 eV against a measured 8.9 (Afanas'ev and Stesmans, 2000), and MgO's barriers on GaN are 2.3 eV for holes and 0.1 for electrons, against a measured 1.2 and 2.8 (Supardan and colleagues, 2019)."], "against_photoemission": "This very pair wasn't compared. In the check's HfO₂ on GaN, the barrier for holes is 0.31 eV above the median of 2 series of measurements (whose values span 1.3 eV). Nitrogen moves the valence edge, and this design may miss by another amount.", "quench_ps": 13.8, "partly_crystallised": false, "strongest_bragg_peak_of_the_cations": 0.288, "barriers_ev": {"electrons": 1.626, "holes": -0.366}, "r2scan_gap_at_one_k_point_ev": 1.539, "largest_force_left_ev_angstrom": 0.11, "structure_from_learned_potential": {"lattice_angstrom": [[9.567, 5.524, 0.0], [-9.567, 5.524, 0.0], [0.0, 0.0, 46.787]], "sites_fractional": [["Ga", 0.9976, 0.4919, 0.5988], ["Ga", 0.1625, 0.8285, 0.599], ["Ga", 0.9955, 0.9965, 0.6007], ["Ga", 0.1654, 0.3287, 0.5997], ["Ga", 0.3286, 0.6627, 0.6008], ["Ga", 0.3291, 0.1593, 0.5982], ["Ga", 0.4975, 0.506, 0.6007], ["Ga", 0.662, 0.8302, 0.6023], ["Ga", 0.497, 0.9963, 0.5989], ["Ga", 0.6604, 0.3288, 0.5897], ["Ga", 0.8265, 0.661, 0.6009], ["Ga", 0.8319, 0.1636, 0.5994], ["N", 0.1623, 0.6618, 0.5863], ["N", 0.329, 0.9921, 0.5845], ["N", 0.1623, 0.1606, 0.5856], ["N", 0.3287, 0.4975, 0.5861], ["N", 0.4965, 0.8274, 0.5865], ["N", 0.4958, 0.336, 0.5858], ["N", 0.6648, 0.6672, 0.5865], ["N", 0.8273, 0.9945, 0.5866], ["N", 0.6656, 0.1639, 0.5848], ["N", 0.8313, 0.4966, 0.5858], ["N", 0.9949, 0.8282, 0.5873], ["N", 0.9982, 0.3278, 0.5856], ["Ga", 0.1673, 0.6667, 0.5443], ["Ga", 0.3327, 0.9986, 0.5435], ["Ga", 0.1652, 0.1656, 0.5441], ["Ga", 0.3324, 0.4999, 0.5444], ["Ga", 0.4999, 0.8316, 0.5447], ["Ga", 0.4968, 0.3342, 0.5431], ["Ga", 0.6664, 0.6674, 0.5447], ["Ga", 0.8322, 0.9983, 0.5447], ["Ga", 0.6669, 0.1638, 0.5427], ["Ga", 0.8357, 0.5024, 0.5431], ["Ga", 0.9997, 0.8334, 0.5447], ["Ga", 0.0001, 0.3323, 0.544], ["N", 0.0, 0.5, 0.5305], ["N", 0.1667, 0.8333, 0.5305], ["N", 0.0, 0.0, 0.5305], ["N", 0.1667, 0.3333, 0.5305], ["N", 0.3333, 0.6667, 0.5305], ["N", 0.3333, 0.1667, 0.5305], ["N", 0.5, 0.5, 0.5305], ["N", 0.6667, 0.8333, 0.5305], ["N", 0.5, 0.0, 0.5305], ["N", 0.6667, 0.3333, 0.5305], ["N", 0.8333, 0.6667, 0.5305], ["N", 0.8333, 0.1667, 0.5305], ["Ga", 0.0, 0.5, 0.4887], ["Ga", 0.1667, 0.8333, 0.4887], ["Ga", 0.0, 0.0, 0.4887], ["Ga", 0.1667, 0.3333, 0.4887], ["Ga", 0.3333, 0.6667, 0.4887], ["Ga", 0.3333, 0.1667, 0.4887], ["Ga", 0.5, 0.5, 0.4887], ["Ga", 0.6667, 0.8333, 0.4887], ["Ga", 0.5, 0.0, 0.4887], ["Ga", 0.6667, 0.3333, 0.4887], ["Ga", 0.8333, 0.6667, 0.4887], ["Ga", 0.8333, 0.1667, 0.4887], ["N", 0.1667, 0.6667, 0.475], ["N", 0.3333, 1.0, 0.475], ["N", 0.1667, 0.1667, 0.475], ["N", 0.3333, 0.5, 0.475], ["N", 0.5, 0.8333, 0.475], ["N", 0.5, 0.3333, 0.475], ["N", 0.6667, 0.6667, 0.475], ["N", 0.8333, 1.0, 0.475], ["N", 0.6667, 0.1667, 0.475], ["N", 0.8333, 0.5, 0.475], ["N", 0.0, 0.8333, 0.475], ["N", 1.0, 0.3333, 0.475], ["Ga", 0.1667, 0.6667, 0.4332], ["Ga", 0.3333, 1.0, 0.4332], ["Ga", 0.1667, 0.1667, 0.4332], ["Ga", 0.3333, 0.5, 0.4332], ["Ga", 0.5, 0.8333, 0.4332], ["Ga", 0.5, 0.3333, 0.4332], ["Ga", 0.6667, 0.6667, 0.4332], ["Ga", 0.8333, 1.0, 0.4332], ["Ga", 0.6667, 0.1667, 0.4332], ["Ga", 0.8333, 0.5, 0.4332], ["Ga", 0.0, 0.8333, 0.4332], ["Ga", 1.0, 0.3333, 0.4332], ["N", 0.0, 0.5, 0.4195], ["N", 0.1667, 0.8333, 0.4195], ["N", 0.0, 0.0, 0.4195], ["N", 0.1667, 0.3333, 0.4195], ["N", 0.3333, 0.6667, 0.4195], ["N", 0.3333, 0.1667, 0.4195], ["N", 0.5, 0.5, 0.4195], ["N", 0.6667, 0.8333, 0.4195], ["N", 0.5, 0.0, 0.4195], ["N", 0.6667, 0.3333, 0.4195], ["N", 0.8333, 0.6667, 0.4195], ["N", 0.8333, 0.1667, 0.4195], ["Ga", 0.0, 0.5, 0.3776], ["Ga", 0.1667, 0.8333, 0.3776], ["Ga", 0.0, 0.0, 0.3776], ["Ga", 0.1667, 0.3333, 0.3776], ["Ga", 0.3333, 0.6667, 0.3776], ["Ga", 0.3333, 0.1667, 0.3776], ["Ga", 0.5, 0.5, 0.3776], ["Ga", 0.6667, 0.8333, 0.3776], ["Ga", 0.5, 0.0, 0.3776], ["Ga", 0.6667, 0.3333, 0.3776], ["Ga", 0.8333, 0.6667, 0.3776], ["Ga", 0.8333, 0.1667, 0.3776], ["N", 0.1667, 0.6667, 0.364], ["N", 0.3333, 1.0, 0.364], ["N", 0.1667, 0.1667, 0.364], ["N", 0.3333, 0.5, 0.364], ["N", 0.5, 0.8333, 0.364], ["N", 0.5, 0.3333, 0.364], ["N", 0.6667, 0.6667, 0.364], ["N", 0.8333, 1.0, 0.364], ["N", 0.6667, 0.1667, 0.364], ["N", 0.8333, 0.5, 0.364], ["N", 0.0, 0.8333, 0.364], ["N", 1.0, 0.3333, 0.364], ["H", 0.3333, 1.0, 0.3422], ["H", 0.1667, 0.1667, 0.3422], ["H", 0.3333, 0.5, 0.3422], ["H", 0.5, 0.8333, 0.3422], ["H", 0.6667, 0.6667, 0.3422], ["H", 0.6667, 0.1667, 0.3422], ["H", 0.8333, 0.5, 0.3422], ["H", 0.0, 0.8333, 0.3422], ["H", 1.0, 0.3333, 0.3422], ["Ga", 0.0027, 0.5029, 0.9996], ["Ga", 0.1663, 0.8312, 0.0014], ["Ga", 0.0001, 0.9991, 0.0089], ["Ga", 0.1685, 0.3444, 0.9951], ["Ga", 0.3368, 0.6744, 0.9987], ["Ga", 0.3377, 0.1608, 0.9972], ["Ga", 0.4988, 0.4985, 0.9958], ["Ga", 0.6678, 0.8299, 0.0043], ["Ga", 0.5072, 0.0012, 0.0043], ["Ga", 0.6689, 0.3341, 0.9976], ["Ga", 0.8307, 0.6658, 0.9998], ["Ga", 0.8344, 0.1678, 0.0011], ["N", 0.1684, 0.6676, 0.0143], ["N", 0.3346, 0.9988, 0.014], ["N", 0.1702, 0.1698, 0.0094], ["N", 0.3348, 0.5034, 0.0116], ["N", 0.5015, 0.8313, 0.0155], ["N", 0.4982, 0.3303, 0.0114], ["N", 0.664, 0.6603, 0.0145], ["N", 0.8347, 0.0015, 0.0157], ["N", 0.6711, 0.1719, 0.0147], ["N", 0.834, 0.5009, 0.0128], ["N", 0.9996, 0.8315, 0.0146], ["N", 0.0025, 0.3347, 0.0131], ["Ga", 0.1672, 0.666, 0.0556], ["Ga", 0.3332, 0.0004, 0.0558], ["Ga", 0.1704, 0.1708, 0.0554], ["Ga", 0.3345, 0.501, 0.0539], ["Ga", 0.4988, 0.8317, 0.0567], ["Ga", 0.5007, 0.3339, 0.054], ["Ga", 0.6656, 0.6639, 0.0557], ["Ga", 0.8317, 0.0007, 0.0574], ["Ga", 0.6679, 0.1689, 0.056], ["Ga", 0.8332, 0.4993, 0.0548], ["Ga", 0.9995, 0.8303, 0.0568], ["Ga", 0.0013, 0.3342, 0.0549], ["N", 0.0, 0.5, 0.0692], ["N", 0.1667, 0.8333, 0.0692], ["N", 0.0, 0.0, 0.0692], ["N", 0.1667, 0.3333, 0.0692], ["N", 0.3333, 0.6667, 0.0692], ["N", 0.3333, 0.1667, 0.0692], ["N", 0.5, 0.5, 0.0692], ["N", 0.6667, 0.8333, 0.0692], ["N", 0.5, 0.0, 0.0692], ["N", 0.6667, 0.3333, 0.0692], ["N", 0.8333, 0.6667, 0.0692], ["N", 0.8333, 0.1667, 0.0692], ["Ga", 0.0, 0.5, 0.111], ["Ga", 0.1667, 0.8333, 0.111], ["Ga", 0.0, 0.0, 0.111], ["Ga", 0.1667, 0.3333, 0.111], ["Ga", 0.3333, 0.6667, 0.111], ["Ga", 0.3333, 0.1667, 0.111], ["Ga", 0.5, 0.5, 0.111], ["Ga", 0.6667, 0.8333, 0.111], ["Ga", 0.5, 0.0, 0.111], ["Ga", 0.6667, 0.3333, 0.111], ["Ga", 0.8333, 0.6667, 0.111], ["Ga", 0.8333, 0.1667, 0.111], ["N", 0.1667, 0.6667, 0.1247], ["N", 0.3333, 1.0, 0.1247], ["N", 0.1667, 0.1667, 0.1247], ["N", 0.3333, 0.5, 0.1247], ["N", 0.5, 0.8333, 0.1247], ["N", 0.5, 0.3333, 0.1247], ["N", 0.6667, 0.6667, 0.1247], ["N", 0.8333, 1.0, 0.1247], ["N", 0.6667, 0.1667, 0.1247], ["N", 0.8333, 0.5, 0.1247], ["N", 0.0, 0.8333, 0.1247], ["N", 1.0, 0.3333, 0.1247], ["Ga", 0.1667, 0.6667, 0.1665], ["Ga", 0.3333, 1.0, 0.1665], ["Ga", 0.1667, 0.1667, 0.1665], ["Ga", 0.3333, 0.5, 0.1665], ["Ga", 0.5, 0.8333, 0.1665], ["Ga", 0.5, 0.3333, 0.1665], ["Ga", 0.6667, 0.6667, 0.1665], ["Ga", 0.8333, 1.0, 0.1665], ["Ga", 0.6667, 0.1667, 0.1665], ["Ga", 0.8333, 0.5, 0.1665], ["Ga", 0.0, 0.8333, 0.1665], ["Ga", 1.0, 0.3333, 0.1665], ["N", 0.0, 0.5, 0.1802], ["N", 0.1667, 0.8333, 0.1802], ["N", 0.0, 0.0, 0.1802], ["N", 0.1667, 0.3333, 0.1802], ["N", 0.3333, 0.6667, 0.1802], ["N", 0.3333, 0.1667, 0.1802], ["N", 0.5, 0.5, 0.1802], ["N", 0.6667, 0.8333, 0.1802], ["N", 0.5, 0.0, 0.1802], ["N", 0.6667, 0.3333, 0.1802], ["N", 0.8333, 0.6667, 0.1802], ["N", 0.8333, 0.1667, 0.1802], ["Ga", 0.0, 0.5, 0.222], ["Ga", 0.1667, 0.8333, 0.222], ["Ga", 0.0, 0.0, 0.222], ["Ga", 0.1667, 0.3333, 0.222], ["Ga", 0.3333, 0.6667, 0.222], ["Ga", 0.3333, 0.1667, 0.222], ["Ga", 0.5, 0.5, 0.222], ["Ga", 0.6667, 0.8333, 0.222], ["Ga", 0.5, 0.0, 0.222], ["Ga", 0.6667, 0.3333, 0.222], ["Ga", 0.8333, 0.6667, 0.222], ["Ga", 0.8333, 0.1667, 0.222], ["N", 0.1667, 0.6667, 0.2357], ["N", 0.3333, 1.0, 0.2357], ["N", 0.1667, 0.1667, 0.2357], ["N", 0.3333, 0.5, 0.2357], ["N", 0.5, 0.8333, 0.2357], ["N", 0.5, 0.3333, 0.2357], ["N", 0.6667, 0.6667, 0.2357], ["N", 0.8333, 1.0, 0.2357], ["N", 0.6667, 0.1667, 0.2357], ["N", 0.8333, 0.5, 0.2357], ["N", 0.0, 0.8333, 0.2357], ["N", 1.0, 0.3333, 0.2357], ["H", 0.3333, 1.0, 0.2575], ["H", 0.1667, 0.1667, 0.2575], ["H", 0.3333, 0.5, 0.2575], ["H", 0.5, 0.8333, 0.2575], ["H", 0.6667, 0.6667, 0.2575], ["H", 0.6667, 0.1667, 0.2575], ["H", 0.8333, 0.5, 0.2575], ["H", 0.0, 0.8333, 0.2575], ["H", 1.0, 0.3333, 0.2575], ["Hf", 0.5359, 0.5054, 0.7237], ["O", 0.8017, 0.63, 0.6394], ["O", 0.5194, 0.9901, 0.9654], ["O", 0.9456, 0.602, 0.6846], ["O", 0.7016, 0.3584, 0.8942], ["Hf", 0.0885, 0.8532, 0.7722], ["Hf", 0.3498, 0.9521, 0.9416], ["O", 0.329, 0.7057, 0.959], ["O", 0.3377, 0.1231, 0.9561], ["O", 0.0171, 0.324, 0.6961], ["O", 0.1656, 0.841, 0.9619], ["O", 0.8879, 0.2816, 0.8705], ["La", 0.9976, 0.7165, 0.9255], ["O", 0.5399, 0.4815, 0.8874], ["O", 0.628, 0.6706, 0.6955], ["La", 0.4975, 0.328, 0.9265], ["La", 0.3893, 0.0599, 0.8108], ["O", 0.173, 0.6347, 0.8374], ["O", 0.8361, 0.6954, 0.9609], ["O", 0.8338, 0.0331, 0.6883], ["O", 0.8248, 0.1446, 0.9621], ["O", 0.1613, 0.3075, 0.6388], ["La", 0.3574, 0.4042, 0.8571], ["La", 0.0051, 0.5809, 0.7326], ["N", 0.982, 0.6396, 0.7865], ["Hf", 0.3432, 0.9947, 0.6568], ["O", 0.5015, 0.849, 0.6889], ["O", 0.2325, 0.8057, 0.7539], ["O", 0.018, 0.5174, 0.9605], ["N", 0.678, 0.179, 0.69], ["O", 0.8223, 0.0709, 0.749], ["Hf", 0.81, 0.8828, 0.8901], ["La", 0.6531, 0.0575, 0.7821], ["Hf", 0.6577, 0.0153, 0.6652], ["O", 0.5319, 0.0654, 0.851], ["Hf", 0.0188, 0.6843, 0.8281], ["O", 0.8071, 0.2633, 0.8178], ["La", 0.7361, 0.4283, 0.7883], ["O", 0.0378, 0.516, 0.9105], ["N", 0.1333, 0.2237, 0.7428], ["Hf", 0.8237, 0.8722, 0.8249], ["N", 0.5119, 0.0075, 0.6381], ["Hf", 0.8352, 0.1993, 0.7172], ["O", 0.1502, 0.8851, 0.8204], ["O", 0.223, 0.0647, 0.7714], ["Hf", 0.9453, 0.1992, 0.8333], ["O", 0.8421, 0.7025, 0.8384], ["O", 0.2592, 0.2148, 0.8993], ["Hf", 0.5689, 0.2174, 0.7258], ["Hf", 0.1955, 0.4158, 0.7251], ["Hf", 0.083, 0.4909, 0.87], ["N", 0.3466, 0.1497, 0.6369], ["Hf", 0.9776, 0.0827, 0.7726], ["O", 0.3555, 0.4929, 0.6936], ["Hf", 0.4702, 0.6694, 0.6681], ["O", 0.3768, 0.5084, 0.8121], ["O", 0.6461, 0.524, 0.7567], ["N", 0.6446, 0.3895, 0.8367], ["O", 0.1464, 0.1416, 0.6869], ["N", 0.1643, 0.3593, 0.9543], ["Hf", 0.6643, 0.6806, 0.9386], ["O", 0.2755, 0.5729, 0.8928], ["Hf", 0.6965, 0.2561, 0.8554], ["La", 0.1839, 0.0236, 0.8707], ["Hf", 0.1299, 0.641, 0.6625], ["O", 0.5356, 0.0192, 0.7381], ["La", 0.8462, 0.7966, 0.6729], ["O", 0.0174, 0.9416, 0.9059], ["La", 0.3302, 0.3218, 0.7822], ["O", 0.0436, 0.8911, 0.732], ["O", 0.4446, 0.8698, 0.8], ["O", 0.1265, 0.3528, 0.8519], ["La", 0.3676, 0.3177, 0.6663], ["O", 0.9315, 0.8872, 0.7865], ["N", 0.6173, 0.8084, 0.9113], ["O", 0.9886, 0.4794, 0.6383], ["O", 0.6483, 0.8234, 0.6434], ["O", 0.6754, 0.8303, 0.8545], ["N", 0.5107, 0.5039, 0.9555], ["O", 0.5283, 0.0028, 0.9129], ["O", 0.403, 0.2764, 0.7298], ["La", 0.2908, 0.639, 0.7915], ["O", 0.8338, 0.1585, 0.6391], ["La", 0.4706, 0.8354, 0.8771], ["O", 0.5332, 0.2105, 0.7743], ["Hf", 0.2038, 0.0921, 0.7243], ["O", 0.1691, 0.8193, 0.6408], ["N", 0.3391, 0.0239, 0.7009], ["Hf", 0.6663, 0.9735, 0.9384], ["O", 0.3104, 0.6557, 0.6412], ["O", 0.9365, 0.56, 0.8641], ["N", 0.7801, 0.3244, 0.7403], ["O", 0.309, 0.1928, 0.834], ["O", 0.1225, 0.488, 0.7544], ["Hf", 0.7295, 0.5366, 0.8701], ["Hf", 0.2018, 0.5394, 0.9363], ["O", 0.9531, 0.0155, 0.8535], ["La", 0.8415, 0.3215, 0.9304], ["N", 0.7908, 0.6928, 0.9032], ["Hf", 0.3608, 0.8658, 0.7187], ["O", 0.9723, 0.9911, 0.6402], ["O", 0.4827, 0.5271, 0.6396], ["O", 0.6765, 0.3309, 0.9582], ["O", 0.6877, 0.8403, 0.9653], ["N", 0.8218, 0.032, 0.8057], ["N", 0.2158, 0.6643, 0.7012], ["O", 0.3806, 0.5089, 0.7489], ["Hf", 0.0043, 0.1653, 0.6629], ["O", 0.0847, 0.2352, 0.8011], ["La", 0.0835, 0.1382, 0.9346], ["La", 0.7703, 0.4081, 0.6632], ["O", 0.8522, 0.0608, 0.9133], ["O", 0.601, 0.3943, 0.6959], ["O", 0.2466, 0.88, 0.9042]]}, "structure_after_r2scan": {"lattice_angstrom": [[9.567, 5.524, 0.0], [-9.567, 5.524, 0.0], [0.0, 0.0, 46.787]], "sites_fractional": [["Ga", 0.9998, 0.4945, 0.5993], ["Ga", 0.1646, 0.8314, 0.5994], ["Ga", 0.9976, 0.9995, 0.6012], ["Ga", 0.1678, 0.3317, 0.5999], ["Ga", 0.3307, 0.6655, 0.6011], ["Ga", 0.3313, 0.1627, 0.5987], ["Ga", 0.4995, 0.5089, 0.6009], ["Ga", 0.6646, 0.8332, 0.6026], ["Ga", 0.4993, 0.9978, 0.5994], ["Ga", 0.6614, 0.3306, 0.5904], ["Ga", 0.8284, 0.6644, 0.6012], ["Ga", 0.8342, 0.1663, 0.5997], ["N", 0.1641, 0.6646, 0.5864], ["N", 0.3309, 0.9949, 0.5848], ["N", 0.1641, 0.1631, 0.5857], ["N", 0.3306, 0.5004, 0.5861], ["N", 0.4985, 0.8292, 0.5865], ["N", 0.4977, 0.3389, 0.5856], ["N", 0.6667, 0.6698, 0.5865], ["N", 0.8297, 0.9972, 0.5866], ["N", 0.6675, 0.1661, 0.5849], ["N", 0.8328, 0.4988, 0.586], ["N", 0.9973, 0.8313, 0.5873], ["N", 0.0003, 0.3306, 0.5856], ["Ga", 0.1675, 0.667, 0.5446], ["Ga", 0.3328, 0.9987, 0.5439], ["Ga", 0.1653, 0.1658, 0.5445], ["Ga", 0.3326, 0.5002, 0.5447], ["Ga", 0.5, 0.8317, 0.545], ["Ga", 0.497, 0.3345, 0.5434], ["Ga", 0.6664, 0.6677, 0.545], ["Ga", 0.8323, 0.9984, 0.545], ["Ga", 0.667, 0.1641, 0.5431], ["Ga", 0.8358, 0.5025, 0.5436], ["Ga", 0.9999, 0.8338, 0.5451], ["Ga", 0.0004, 0.3325, 0.5443], ["N", 0.0, 0.5, 0.5305], ["N", 0.1667, 0.8333, 0.5305], ["N", 0.0, 0.0, 0.5305], ["N", 0.1667, 0.3333, 0.5305], ["N", 0.3333, 0.6667, 0.5305], ["N", 0.3333, 0.1667, 0.5305], ["N", 0.5, 0.5, 0.5305], ["N", 0.6667, 0.8333, 0.5305], ["N", 0.5, 0.0, 0.5305], ["N", 0.6667, 0.3333, 0.5305], ["N", 0.8333, 0.6667, 0.5305], ["N", 0.8333, 0.1667, 0.5305], ["Ga", 0.0, 0.5, 0.4887], ["Ga", 0.1667, 0.8333, 0.4887], ["Ga", 0.0, 0.0, 0.4887], ["Ga", 0.1667, 0.3333, 0.4887], ["Ga", 0.3333, 0.6667, 0.4887], ["Ga", 0.3333, 0.1667, 0.4887], ["Ga", 0.5, 0.5, 0.4887], ["Ga", 0.6667, 0.8333, 0.4887], ["Ga", 0.5, 0.0, 0.4887], ["Ga", 0.6667, 0.3333, 0.4887], ["Ga", 0.8333, 0.6667, 0.4887], ["Ga", 0.8333, 0.1667, 0.4887], ["N", 0.1667, 0.6667, 0.475], ["N", 0.3333, 1.0, 0.475], ["N", 0.1667, 0.1667, 0.475], ["N", 0.3333, 0.5, 0.475], ["N", 0.5, 0.8333, 0.475], ["N", 0.5, 0.3333, 0.475], ["N", 0.6667, 0.6667, 0.475], ["N", 0.8333, 1.0, 0.475], ["N", 0.6667, 0.1667, 0.475], ["N", 0.8333, 0.5, 0.475], ["N", 0.0, 0.8333, 0.475], ["N", 1.0, 0.3333, 0.475], ["Ga", 0.1667, 0.6667, 0.4332], ["Ga", 0.3333, 1.0, 0.4332], ["Ga", 0.1667, 0.1667, 0.4332], ["Ga", 0.3333, 0.5, 0.4332], ["Ga", 0.5, 0.8333, 0.4332], ["Ga", 0.5, 0.3333, 0.4332], ["Ga", 0.6667, 0.6667, 0.4332], ["Ga", 0.8333, 1.0, 0.4332], ["Ga", 0.6667, 0.1667, 0.4332], ["Ga", 0.8333, 0.5, 0.4332], ["Ga", 0.0, 0.8333, 0.4332], ["Ga", 1.0, 0.3333, 0.4332], ["N", 0.0, 0.5, 0.4195], ["N", 0.1667, 0.8333, 0.4195], ["N", 0.0, 0.0, 0.4195], ["N", 0.1667, 0.3333, 0.4195], ["N", 0.3333, 0.6667, 0.4195], ["N", 0.3333, 0.1667, 0.4195], ["N", 0.5, 0.5, 0.4195], ["N", 0.6667, 0.8333, 0.4195], ["N", 0.5, 0.0, 0.4195], ["N", 0.6667, 0.3333, 0.4195], ["N", 0.8333, 0.6667, 0.4195], ["N", 0.8333, 0.1667, 0.4195], ["Ga", 0.0, 0.5, 0.3776], ["Ga", 0.1667, 0.8333, 0.3776], ["Ga", 0.0, 0.0, 0.3776], ["Ga", 0.1667, 0.3333, 0.3776], ["Ga", 0.3333, 0.6667, 0.3776], ["Ga", 0.3333, 0.1667, 0.3776], ["Ga", 0.5, 0.5, 0.3776], ["Ga", 0.6667, 0.8333, 0.3776], ["Ga", 0.5, 0.0, 0.3776], ["Ga", 0.6667, 0.3333, 0.3776], ["Ga", 0.8333, 0.6667, 0.3776], ["Ga", 0.8333, 0.1667, 0.3776], ["N", 0.1667, 0.6667, 0.364], ["N", 0.3333, 1.0, 0.364], ["N", 0.1667, 0.1667, 0.364], ["N", 0.3333, 0.5, 0.364], ["N", 0.5, 0.8333, 0.364], ["N", 0.5, 0.3333, 0.364], ["N", 0.6667, 0.6667, 0.364], ["N", 0.8333, 1.0, 0.364], ["N", 0.6667, 0.1667, 0.364], ["N", 0.8333, 0.5, 0.364], ["N", 0.0, 0.8333, 0.364], ["N", 1.0, 0.3333, 0.364], ["H", 0.3333, 1.0, 0.3422], ["H", 0.1667, 0.1667, 0.3422], ["H", 0.3333, 0.5, 0.3422], ["H", 0.5, 0.8333, 0.3422], ["H", 0.6667, 0.6667, 0.3422], ["H", 0.6667, 0.1667, 0.3422], ["H", 0.8333, 0.5, 0.3422], ["H", 0.0, 0.8333, 0.3422], ["H", 1.0, 0.3333, 0.3422], ["Ga", 0.0036, 0.5046, 0.9995], ["Ga", 0.1688, 0.8324, 0.0008], ["Ga", 0.0007, 1.0, 0.0084], ["Ga", 0.1687, 0.346, 0.9951], ["Ga", 0.3382, 0.6742, 0.9992], ["Ga", 0.3392, 0.1636, 0.9972], ["Ga", 0.5009, 0.5003, 0.9957], ["Ga", 0.6682, 0.8312, 0.004], ["Ga", 0.5067, 0.0014, 0.0039], ["Ga", 0.6696, 0.3346, 0.9972], ["Ga", 0.832, 0.6678, 0.9992], ["Ga", 0.8345, 0.1695, 0.001], ["N", 0.17, 0.6691, 0.0144], ["N", 0.3353, 0.0007, 0.014], ["N", 0.1709, 0.1712, 0.01], ["N", 0.3362, 0.5037, 0.012], ["N", 0.5026, 0.8327, 0.0157], ["N", 0.5, 0.3319, 0.0117], ["N", 0.6663, 0.6629, 0.0145], ["N", 0.8357, 0.0026, 0.0156], ["N", 0.6704, 0.172, 0.0148], ["N", 0.8346, 0.5025, 0.0127], ["N", 0.0019, 0.8331, 0.0143], ["N", 0.0026, 0.336, 0.0134], ["Ga", 0.1672, 0.6662, 0.0554], ["Ga", 0.3333, 0.0005, 0.0555], ["Ga", 0.1707, 0.1712, 0.0549], ["Ga", 0.3345, 0.5009, 0.0539], ["Ga", 0.4988, 0.832, 0.0565], ["Ga", 0.5009, 0.334, 0.0538], ["Ga", 0.6657, 0.6641, 0.0554], ["Ga", 0.8318, 0.0007, 0.0571], ["Ga", 0.6676, 0.1689, 0.0558], ["Ga", 0.8331, 0.4995, 0.0545], ["Ga", 0.9996, 0.8304, 0.0563], ["Ga", 0.0013, 0.3344, 0.0547], ["N", 0.0, 0.5, 0.0692], ["N", 0.1667, 0.8333, 0.0692], ["N", 0.0, 0.0, 0.0692], ["N", 0.1667, 0.3333, 0.0692], ["N", 0.3333, 0.6667, 0.0692], ["N", 0.3333, 0.1667, 0.0692], ["N", 0.5, 0.5, 0.0692], ["N", 0.6667, 0.8333, 0.0692], ["N", 0.5, 0.0, 0.0692], ["N", 0.6667, 0.3333, 0.0692], ["N", 0.8333, 0.6667, 0.0692], ["N", 0.8333, 0.1667, 0.0692], ["Ga", 0.0, 0.5, 0.111], ["Ga", 0.1667, 0.8333, 0.111], ["Ga", 0.0, 0.0, 0.111], ["Ga", 0.1667, 0.3333, 0.111], ["Ga", 0.3333, 0.6667, 0.111], ["Ga", 0.3333, 0.1667, 0.111], ["Ga", 0.5, 0.5, 0.111], ["Ga", 0.6667, 0.8333, 0.111], ["Ga", 0.5, 0.0, 0.111], ["Ga", 0.6667, 0.3333, 0.111], ["Ga", 0.8333, 0.6667, 0.111], ["Ga", 0.8333, 0.1667, 0.111], ["N", 0.1667, 0.6667, 0.1247], ["N", 0.3333, 1.0, 0.1247], ["N", 0.1667, 0.1667, 0.1247], ["N", 0.3333, 0.5, 0.1247], ["N", 0.5, 0.8333, 0.1247], ["N", 0.5, 0.3333, 0.1247], ["N", 0.6667, 0.6667, 0.1247], ["N", 0.8333, 1.0, 0.1247], ["N", 0.6667, 0.1667, 0.1247], ["N", 0.8333, 0.5, 0.1247], ["N", 0.0, 0.8333, 0.1247], ["N", 1.0, 0.3333, 0.1247], ["Ga", 0.1667, 0.6667, 0.1665], ["Ga", 0.3333, 1.0, 0.1665], ["Ga", 0.1667, 0.1667, 0.1665], ["Ga", 0.3333, 0.5, 0.1665], ["Ga", 0.5, 0.8333, 0.1665], ["Ga", 0.5, 0.3333, 0.1665], ["Ga", 0.6667, 0.6667, 0.1665], ["Ga", 0.8333, 1.0, 0.1665], ["Ga", 0.6667, 0.1667, 0.1665], ["Ga", 0.8333, 0.5, 0.1665], ["Ga", 0.0, 0.8333, 0.1665], ["Ga", 1.0, 0.3333, 0.1665], ["N", 0.0, 0.5, 0.1802], ["N", 0.1667, 0.8333, 0.1802], ["N", 0.0, 0.0, 0.1802], ["N", 0.1667, 0.3333, 0.1802], ["N", 0.3333, 0.6667, 0.1802], ["N", 0.3333, 0.1667, 0.1802], ["N", 0.5, 0.5, 0.1802], ["N", 0.6667, 0.8333, 0.1802], ["N", 0.5, 0.0, 0.1802], ["N", 0.6667, 0.3333, 0.1802], ["N", 0.8333, 0.6667, 0.1802], ["N", 0.8333, 0.1667, 0.1802], ["Ga", 0.0, 0.5, 0.222], ["Ga", 0.1667, 0.8333, 0.222], ["Ga", 0.0, 0.0, 0.222], ["Ga", 0.1667, 0.3333, 0.222], ["Ga", 0.3333, 0.6667, 0.222], ["Ga", 0.3333, 0.1667, 0.222], ["Ga", 0.5, 0.5, 0.222], ["Ga", 0.6667, 0.8333, 0.222], ["Ga", 0.5, 0.0, 0.222], ["Ga", 0.6667, 0.3333, 0.222], ["Ga", 0.8333, 0.6667, 0.222], ["Ga", 0.8333, 0.1667, 0.222], ["N", 0.1667, 0.6667, 0.2357], ["N", 0.3333, 1.0, 0.2357], ["N", 0.1667, 0.1667, 0.2357], ["N", 0.3333, 0.5, 0.2357], ["N", 0.5, 0.8333, 0.2357], ["N", 0.5, 0.3333, 0.2357], ["N", 0.6667, 0.6667, 0.2357], ["N", 0.8333, 1.0, 0.2357], ["N", 0.6667, 0.1667, 0.2357], ["N", 0.8333, 0.5, 0.2357], ["N", 0.0, 0.8333, 0.2357], ["N", 1.0, 0.3333, 0.2357], ["H", 0.3333, 1.0, 0.2575], ["H", 0.1667, 0.1667, 0.2575], ["H", 0.3333, 0.5, 0.2575], ["H", 0.5, 0.8333, 0.2575], ["H", 0.6667, 0.6667, 0.2575], ["H", 0.6667, 0.1667, 0.2575], ["H", 0.8333, 0.5, 0.2575], ["H", 0.0, 0.8333, 0.2575], ["H", 1.0, 0.3333, 0.2575], ["Hf", 0.5433, 0.5162, 0.7235], ["O", 0.8073, 0.6389, 0.6396], ["O", 0.5129, 0.9856, 0.9653], ["O", 0.9535, 0.6161, 0.6849], ["O", 0.707, 0.3695, 0.8941], ["Hf", 0.0919, 0.8631, 0.772], ["Hf", 0.3532, 0.9641, 0.9406], ["O", 0.3334, 0.7008, 0.96], ["O", 0.3373, 0.1313, 0.9565], ["O", 0.0237, 0.3346, 0.6957], ["O", 0.1734, 0.8451, 0.9615], ["O", 0.8929, 0.293, 0.8709], ["La", 0.0025, 0.7232, 0.9241], ["O", 0.5472, 0.4951, 0.8885], ["O", 0.6368, 0.6805, 0.6951], ["La", 0.504, 0.3339, 0.9254], ["La", 0.396, 0.0682, 0.81], ["O", 0.1791, 0.6443, 0.8375], ["O", 0.8398, 0.7026, 0.9608], ["O", 0.8403, 0.0408, 0.6883], ["O", 0.8222, 0.1471, 0.9625], ["O", 0.1665, 0.3136, 0.6387], ["La", 0.3644, 0.4134, 0.8573], ["La", 0.0115, 0.5906, 0.7331], ["N", 0.9894, 0.651, 0.7869], ["Hf", 0.3492, 0.0023, 0.6568], ["O", 0.5094, 0.8567, 0.6895], ["O", 0.2382, 0.8177, 0.7537], ["O", 0.021, 0.52, 0.9607], ["N", 0.6839, 0.1853, 0.6905], ["O", 0.8293, 0.0805, 0.7491], ["Hf", 0.8156, 0.8926, 0.89], ["La", 0.6619, 0.0704, 0.7823], ["Hf", 0.6637, 0.0221, 0.6658], ["O", 0.537, 0.0772, 0.8509], ["Hf", 0.025, 0.6947, 0.8283], ["O", 0.8132, 0.275, 0.8178], ["La", 0.742, 0.44, 0.7884], ["O", 0.0399, 0.5211, 0.9109], ["N", 0.1397, 0.2348, 0.7429], ["Hf", 0.8266, 0.8824, 0.8248], ["N", 0.5148, 0.0081, 0.6384], ["Hf", 0.8435, 0.2095, 0.7175], ["O", 0.1575, 0.8945, 0.8207], ["O", 0.2247, 0.0734, 0.7714], ["Hf", 0.9526, 0.2113, 0.8334], ["O", 0.8498, 0.7153, 0.8387], ["O", 0.2696, 0.222, 0.8989], ["Hf", 0.574, 0.2268, 0.7261], ["Hf", 0.2037, 0.427, 0.7249], ["Hf", 0.0907, 0.5025, 0.8703], ["N", 0.3553, 0.1592, 0.6372], ["Hf", 0.9855, 0.0944, 0.7728], ["O", 0.3642, 0.5042, 0.6935], ["Hf", 0.4772, 0.6778, 0.6681], ["O", 0.3848, 0.5189, 0.8125], ["O", 0.6569, 0.5382, 0.7558], ["N", 0.6528, 0.4022, 0.8368], ["O", 0.1504, 0.151, 0.6873], ["N", 0.1654, 0.362, 0.9547], ["Hf", 0.666, 0.6845, 0.9382], ["O", 0.2798, 0.5842, 0.8934], ["Hf", 0.7024, 0.2672, 0.855], ["La", 0.1876, 0.0317, 0.8692], ["Hf", 0.1357, 0.649, 0.6627], ["O", 0.5392, 0.0289, 0.7387], ["La", 0.8566, 0.8052, 0.674], ["O", 0.0229, 0.9504, 0.9055], ["La", 0.3375, 0.3322, 0.7822], ["O", 0.0471, 0.8996, 0.7315], ["O", 0.4532, 0.8805, 0.8003], ["O", 0.1327, 0.3614, 0.8534], ["La", 0.373, 0.3245, 0.6672], ["O", 0.9373, 0.898, 0.7868], ["N", 0.6207, 0.8158, 0.911], ["O", 0.9943, 0.4862, 0.6385], ["O", 0.6535, 0.8293, 0.6431], ["O", 0.6782, 0.8395, 0.8544], ["N", 0.5176, 0.5059, 0.9559], ["O", 0.5357, 0.0173, 0.9131], ["O", 0.4081, 0.2867, 0.729], ["La", 0.2978, 0.6498, 0.7919], ["O", 0.8379, 0.1644, 0.639], ["La", 0.4749, 0.8452, 0.8766], ["O", 0.5365, 0.2256, 0.7742], ["Hf", 0.2093, 0.1021, 0.7245], ["O", 0.1753, 0.8276, 0.6407], ["N", 0.3454, 0.0339, 0.7007], ["Hf", 0.6665, 0.9777, 0.9383], ["O", 0.3152, 0.6623, 0.6411], ["O", 0.9444, 0.5742, 0.8651], ["N", 0.7863, 0.3333, 0.7403], ["O", 0.3161, 0.2028, 0.8339], ["O", 0.1313, 0.4986, 0.7541], ["Hf", 0.7363, 0.5491, 0.8701], ["Hf", 0.2024, 0.5424, 0.9369], ["O", 0.9573, 0.0245, 0.8534], ["La", 0.8442, 0.3221, 0.929], ["N", 0.7984, 0.7034, 0.9033], ["Hf", 0.3673, 0.8766, 0.7188], ["O", 0.979, 0.9983, 0.6405], ["O", 0.4867, 0.5316, 0.6396], ["O", 0.6776, 0.3279, 0.9581], ["O", 0.6844, 0.8409, 0.9653], ["N", 0.8303, 0.045, 0.8059], ["N", 0.2232, 0.6749, 0.701], ["O", 0.3884, 0.5191, 0.7486], ["Hf", 0.0097, 0.1741, 0.6631], ["O", 0.0918, 0.2488, 0.8012], ["La", 0.0955, 0.1461, 0.9336], ["La", 0.7775, 0.4184, 0.6643], ["O", 0.8541, 0.0679, 0.9136], ["O", 0.6071, 0.4032, 0.6958], ["O", 0.2521, 0.8891, 0.9034]]}, "definitions": "The barrier for holes is the channel's valence edge less the insulator's, and that for electrons is the insulator's conduction edge less the channel's. By our own rule, the glass's valence edge passes over one filled level for every 20 anions, which in oxides usually puts it 0.2 to 0.7 eV under the highest, and with nitrogen can put it further. Its conduction edge passes over up to as many empty levels that are spread over fewer than ten atoms.", "run_times": ["r²SCAN and HSE06 on the channel's crystal (4 atoms): 11 s on 16 vCPUs (Intel Xeon).", "melt, quench and vibrations of the glass with PET-MAD, 6 runs (100 atoms): 1,857 to 4,046 s each on 4 vCPUs (AMD EPYC).", "r²SCAN relaxation of the glass in the DFT code, 6 runs (100 atoms): 203 to 809 s each on 16 vCPUs (Intel Xeon).", "levels of the glass in the DFT code, once with HSE06 and twice with dielectric-dependent PBE0, 6 runs (100 atoms): 715 to 841 s each on 16 vCPUs (Intel Xeon).", "melt and quench of the insulator on the channel with PET-MAD, 10 runs (282 atoms): 498 to 2,034 s each on 16 vCPUs (AMD EPYC, Intel Xeon).", "r²SCAN relaxation of the stack in the DFT code, 10 runs (372 atoms): 534 to 1,043 s each on 16 vCPUs (AMD EPYC, Intel Xeon)."]}